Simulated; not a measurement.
{"formula": "VFe14Al", "space_group": "Cmmm", "property": "plasma frequency and Fermi velocity", "method": {"name": "r²SCAN", "program": "The DFT code and BoltzTraP2 26.3.1", "known_error": "In our tests on 28 metals, its plasma frequencies missed the measured ones by 13% in the median and were mostly too high, most of all in the magnets Fe and FeSn, at 1.7 and 2.6 times the measured."}, "notes": ["BoltzTraP2 interpolated the bands from 1281 irreducible k-points. The sums over the Fermi surface are at 300 K, without spin–orbit coupling. The plasma frequency is Drude's, unscreened. All electrons are taken to have one mean free path λ, which isn't calculated. Correlations that make electrons heavier are left out.", "These are the figures of the magnetic order that is given, and can change much with that order.", "The remaining notes are on the crystal's structure and ground state.", "r²SCAN puts the magnetic metals Cr, Fe and Co too low in energy beside many of their compounds, so one that has been made can seem unstable, most of all where that element is among its competing phases.", "r²SCAN can give a metal moments that are too large, or that the real one lacks, and can choose the wrong order."], "structure": {"cell": {"a": 5.844, "b": 8.076, "c": 8.076}, "sites": [["V", "2a", 0, 0, 0], ["Fe", "2c", 0.5, 0, 0.5], ["Fe", "2d", 0, 0, 0.5], ["Fe", "4e", 0.25, 0.25, 0], ["Fe", "4f", 0.25, 0.25, 0.5], ["Fe", "8n", 0, 0.254, 0.2489], ["Fe", "8o", 0.2456, 0, 0.2543], ["Al", "2b", 0.5, 0, 0]], "relaxed_in": "r²SCAN", "starting_structure": "a calculated one from the Alexandria database"}, "values": {"plasma_frequency_eV": 3.89, "rms_fermi_velocity_1e5_m_per_s": 3.6, "resistivity_times_mean_free_path_1e-16_ohm_m2": 14.0, "lowest_plasma_frequency_eV": 3.77, "highest_plasma_frequency_eV": 4.11, "resistivity_times_mean_free_path_along_best_axis_1e-16_ohm_m2": 12.3, "resistivity_times_mean_free_path_along_worst_axis_1e-16_ohm_m2": 15.4, "spin_polarisation_of_current_percent": 56}, "ground_state": {"method": "r²SCAN", "program": "dft", "energy_above_hull_meV_per_atom": 16, "magnetic_order": "ferrimagnetic"}, "notes_on_the_results": {"notes": ["The plasma frequency is 4.11 eV along a, 3.79 along b and 3.77 along c, with a root mean square of 3.89.", "The resistivity times λ is 12.3 × 10⁻¹⁶ Ω m² along a, 14.7 along c and 15.4 along b, with a harmonic mean of 14.0.", "The mean plasma frequency is 3.44 eV for the majority spin and 1.82 eV for the minority spin, which add in squares. In these sums the two spins have 0.21 and 0.32 states per eV and atom, with root-mean-square velocities of 5.03 and 2.18 × 10⁵ m/s. With one relaxation time, the current's spin polarisation is 56%, in favour of the majority spin."]}, "run_times": {"this_property": ["r²SCAN single point with band energies, 15 runs (16 atoms, 1,152 k-points, spin-polarised): from 60 s (bands at 78 k-points) to 89 s (bands at 256 k-points) on 16 vCPUs (AMD EPYC), summing to 19 min.", "BoltzTraP2, band interpolation and Boltzmann transport, 4 runs (16 atoms, 26 bands): from 8 s (78 irreducible k-points) to 23 s (1,281 irreducible k-points) on 4 vCPUs (Intel Xeon), summing to 53 s.", "Together these used 5.1 vCPU-hours."]}}